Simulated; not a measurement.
{"formula": "NdCrOSe2", "space_group": "C2/m", "property": "electric field gradients and quadrupole couplings", "method": {"name": "r²SCAN", "program": "our DFT code", "known_error": "In our tests on 74 crystals, none a known magnet or with a U, 83 quadrupole couplings lay typically 10% from the measured ones, but small ones can be far off, and in four salts with nearly degenerate d orbitals Fe's Mössbauer splittings were mostly 1.6 to 3 times too large."}, "notes": ["The gradients are for atoms at rest. Vzz is the tensor's principal value of largest size. A coupling is the size of eQVzz/h, for the isotope's tabulated quadrupole moment Q (Stone, IAEA, INDC(NDS)-0833, 2021). A site's number counts its element's sites in the structure's order.", "The gradients are those of the magnetic state, whose order, uneven filling of the orbitals or slight distortion can give a site a gradient or an asymmetry that the structure's symmetry forbids. Where it makes a site's atoms differ, the largest is given. An NQR line leaves out the hyperfine field of that order, which would split it.", "In our tests on five metals of lanthanides with 4f in the core, each relaxed in both codes, our DFT code's and VASP's gradients at atoms other than the lanthanide and Pt differed by up to a quarter, and small ones and their asymmetries by more.", "Any hyperfine field from the 4f moments of Nd is left out.", "The remaining notes are on the crystal's structure and ground state.", "Nd is calculated as trivalent, with its 4f electrons held in the core, so their moment and levels are left out. Its PAW file is pslibrary's, regenerated with an added f projector that was set by agreement with VASP.", "r²SCAN can give a metal moments that are too large, or that the real one lacks, and can choose the wrong order."], "caution": "The crystal's structure or ground state is in some doubt; see the notes after the results.", "structure": {"cell": {"a": 11.726, "b": 3.841, "c": 8.253, "beta": 90.38}, "sites": [["Nd", "4i", 0.2291, 0, 0.3052], ["Cr", "2a", 0, 0, 0], ["Cr", "2d", 0, 0.5, 0.5], ["O", "4i", 0.3354, 0, 0.5574], ["Se", "4i", 0.0469, 0, 0.699], ["Se", "4i", 0.3597, 0, 0.9707]], "relaxed_in": "r²SCAN", "starting_structure": "a calculated one from the Open Quantum Materials Database"}, "values": {"sites": {"Nd": {"Vzz_1e21_V_per_m2": null}, "Cr1": {"Vzz_1e21_V_per_m2": 2.84, "asymmetry": 0.3, "isotope": "53Cr", "quadrupole_coupling_size_MHz": 10.3, "highest_NQR_line_MHz": 5.23}, "Cr2": {"Vzz_1e21_V_per_m2": -7.03, "asymmetry": 0.11, "isotope": "53Cr", "quadrupole_coupling_size_MHz": 25.5, "highest_NQR_line_MHz": 12.8}, "O": {"Vzz_1e21_V_per_m2": 3.41, "asymmetry": 0.08, "Vzz_axis": "towards a neighbouring Cr", "isotope": "17O", "quadrupole_coupling_size_MHz": 2.11, "highest_NQR_line_MHz": 0.632}, "Se1": {"Vzz_1e21_V_per_m2": -7.94, "asymmetry": 0.29}, "Se2": {"Vzz_1e21_V_per_m2": -9.0, "asymmetry": 0.52}}}, "ground_state": {"method": "r²SCAN", "program": "our DFT code", "energy_above_hull_meV_per_atom": 0, "magnetic_order_without_4f_moments": "antiferromagnetic", "kind_of_order_is_decided_in_this_method": false}, "notes_on_the_results": {"notes": ["In 10²¹ V/m², Vzz comes out as +14.1 (asymmetry 0.09) at Nd. That isn't given as a value, since the 4f electrons are frozen as a round shell, which leaves out their own gradient.", "By Löwdin's projections, O's p orbital along the axis of Vzz holds 1.63 electrons, and the two across it 1.68 each on average. These counts move charge from anions to cations, so they compare only between sites with like neighbours, and to about 0.03 electron. In our tests an imbalance of under 0.2 electron followed the gradient poorly.", "At Cr1, Cr2, Se1 and Se2, a coarser mesh of k-points may change the gradient by up to a quarter, or by 0.04 × 10²¹ V/m² where it is small.", "The remaining notes are on the crystal's structure and ground state.", "The magnetic order is undecided, since the lowest states are too close to rank with confidence.", "The ground state's bands, in r²SCAN, touch or overlap only slightly, and that functional can close a real gap."]}, "run_times": {"this_property": ["Our DFT code, r²SCAN single point with electric field gradients, 2 runs (20 atoms, spin-polarised): 41 s (240 k-points) and 81 s (520 k-points) on 16 vCPUs (AMD EPYC).", "Our DFT code, r²SCAN single point (20 atoms, 270 k-points, spin-polarised): 68 s on 16 vCPUs (AMD EPYC).", "Together these used 51 vCPU-minutes."]}}